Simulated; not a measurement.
{"formula": "Mg3N2", "space_group": "Ia-3", "property": "band gap", "method": {"name": "HSE06, without phonons or spin–orbit coupling, but for the values that name the coupling", "program": "dft", "known_error": "In our tests on 150 semiconductors to which it gave 1 to 4 eV, HSE06 missed the measured gap by 0.3 eV on average, and was up to about 1 eV too narrow in ionic ones."}, "structure": {"cell": {"a": 9.932}, "sites": [["Mg", "48e", 0.0978, 0.139, 0.6322], ["N", "8a", 0, 0, 0], ["N", "24d", 0.2808, 0, 0.25]], "relaxed_in": "r²SCAN", "starting_structure": "a calculated one from the Materials Project"}, "values": {"band_gap_eV": 2.75, "gap_type": "direct", "valence_top_at": "Γ", "conduction_bottom_at": "Γ", "least_direct_gap_eV": 2.75, "band_gap_with_spin_orbit_eV": 2.74}, "measured": ["Measured: band gap 2.8 eV.", "Measured: band gap 2.8 eV (anti-bixbyite)."], "ground_state": {"method": "r²SCAN", "program": "dft", "energy_above_hull_meV_per_atom": 0, "band_gap_eV": 2.22, "magnetic_order": "none"}, "notes_on_the_results": {"notes": ["The gap with spin–orbit coupling is HSE06's, less the 0.01 eV that the coupling takes from the gap in r²SCAN on this structure."]}, "run_times": {"this_property": ["HSE06 single point with band energies (40 atoms, 3×3×3 k-mesh, bands at 1 k-point): 87 s on 16 vCPUs (AMD EPYC).", "r²SCAN+SOC single point with band energies (40 atoms, 3×3×3 k-mesh, with a search for the band edges): 12 min on 16 vCPUs (AMD EPYC).", "Together these used 3.6 vCPU-hours.", "Of these, the runs added for a study of the band edges with spin–orbit coupling used 3.3 vCPU-hours."]}}